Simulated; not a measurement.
{"formula": "SrRh2Ge2", "space_group": "I4/mmm", "property": "phonon spectrum", "method": {"name": "harmonic phonons by finite displacements in r²SCAN", "program": "The DFT code for the forces and phonopy 4.13 for the interpolation, with our own scripts for the force constants and sums", "known_error": "In our tests on crystals that r²SCAN makes metals without moments, the entropy at 298 K was typically 2% from the measured one and at worst 13% too low (13 crystals), the highest optical frequency at Γ, without any longitudinal shift, typically 4% and at worst 14% (14), and the zone's boundary wasn't tested."}, "notes": ["The force constants are from frozen waves at 10 distinct wavevectors, on a superlattice that is at least 11 Å across.", "The electrons are smeared by 0.15 eV, which weakens any anomaly that comes from the Fermi surface.", "The sums over the modes are given whether or not the crystal survives to each temperature, and leave out anharmonicity, thermal expansion and the electrons' part.", "The k-points can move a metal's low modes far: in our tests a denser mesh raised one by half in one metal, and made a large imaginary one real in another.", "An instability that the Fermi surface causes between the calculated wavevectors could be missed, as could a weak one to a uniform strain.", "The Debye temperature is that of a Debye spectrum with the same mean frequency, and can lie far from the usual one, which rests on the sound waves.", "The dispersion's lines are in the reciprocal axes of the conventional cell, and run from Γ up to the wave that doubles the primitive cell. A point with * is interpolated, which is least sure for the lowest branches, and can make a real mode imaginary.", "Wavevectors q are in the reciprocal axes of the conventional cell."], "structure": {"cell": {"a": 4.19, "c": 10.864}, "sites": [["Sr", "2a", 0, 0, 0], ["Rh", "4d", 0, 0.5, 0.25], ["Ge", "4e", 0, 0, 0.3664]], "relaxed_in": "r²SCAN", "starting_structure": "a calculated one from the Materials Project"}, "values": {"has_imaginary_modes": false, "highest_frequency_cm-1": 258, "optical_frequencies_at_gamma_cm-1": [123, 123, 134, 146, 146, 155, 222, 224, 235, 235, 258, 258], "frequencies_at_zone_boundary_cm-1": {"q = (0, 0, 1)": [69, 69, 77, 101, 101, 126, 144, 144, 156, 211, 231, 231, 232, 258, 258], "q = (1/2, 0, 1/2)": [79, 88, 109, 109, 112, 122, 135, 161, 163, 218, 227, 229, 235, 241, 242], "q = (1/2, 1/2, 0)": [100, 105, 117, 119, 121, 125, 126, 160, 160, 222, 225, 228, 230, 247, 249]}, "dispersion_cm-1": {"(ζ, 0, 0)": {"ζ = 0": [0, 0, 0, 123, 123, 134, 146, 146, 155, 221, 224, 235, 235, 258, 258], "ζ = 1/4*": [56, 56, 89, 120, 121, 123, 139, 152, 157, 214, 222, 235, 237, 251, 252], "ζ = 1/2": [75, 97, 103, 114, 117, 119, 135, 161, 165, 217, 227, 230, 234, 241, 242], "ζ = 3/4*": [56, 86, 88, 107, 129, 130, 134, 148, 153, 207, 228, 235, 236, 251, 251], "ζ = 1": [69, 69, 77, 101, 101, 126, 144, 144, 156, 211, 231, 231, 232, 258, 258]}, "(ζ, ζ, 0)": {"ζ = 0": [0, 0, 0, 123, 123, 134, 146, 146, 155, 221, 224, 235, 235, 258, 258], "ζ = 1/8*": [38, 39, 68, 122, 124, 125, 146, 151, 152, 216, 222, 236, 237, 252, 257], "ζ = 1/4": [72, 74, 103, 117, 125, 127, 139, 149, 161, 213, 221, 234, 239, 240, 254], "ζ = 3/8*": [94, 97, 101, 117, 126, 130, 135, 155, 163, 222, 222, 229, 231, 245, 249], "ζ = 1/2": [100, 105, 117, 119, 121, 125, 126, 160, 160, 222, 225, 228, 230, 247, 249]}, "(0, 0, ζ)": {"ζ = 0": [0, 0, 0, 123, 123, 134, 146, 146, 155, 221, 224, 235, 235, 258, 258], "ζ = 1/4*": [22, 22, 27, 121, 121, 133, 146, 146, 155, 220, 224, 235, 235, 258, 258], "ζ = 1/2": [42, 42, 51, 114, 114, 131, 146, 146, 155, 217, 226, 233, 233, 258, 258], "ζ = 3/4*": [60, 60, 69, 106, 106, 128, 145, 145, 156, 213, 230, 232, 232, 258, 258], "ζ = 1": [69, 69, 77, 101, 101, 126, 144, 144, 156, 211, 231, 231, 232, 258, 258]}}, "density_of_states": {"bin_width_cm-1": 20, "percent_of_modes": [0, 1, 2, 4, 10, 12, 15, 12, 4, 0, 5, 22, 13]}, "mean_frequency_cm-1": 164, "mean_frequency_by_element_cm-1": {"Sr": 119, "Rh": 166, "Ge": 186}, "debye_temperature_of_the_mean_frequency_K": 315, "widest_gap_cm-1": 42, "branch_groups": [{"branches": 9, "range_cm-1": [0, 165], "kinetic_energy_percent": {"Rh": 42, "Sr": 33, "Ge": 25}}, {"branches": 6, "range_cm-1": [207, 258], "kinetic_energy_percent": {"Ge": 62, "Rh": 36}}], "zero_point_energy_meV_per_atom": 30.6, "vibrational_free_energy_meV_per_atom": {"50 K": 30, "100 K": 27, "200 K": 8, "298 K": -22, "600 K": -156, "1000 K": -394}, "vibrational_entropy_J_per_K_mol_atoms": {"50 K": 3.1, "100 K": 11.0, "200 K": 24.4, "298 K": 33.5, "600 K": 50.4, "1000 K": 63.0}, "isochoric_heat_capacity_J_per_K_mol_atoms": {"50 K": 7.0, "100 K": 15.9, "200 K": 22.0, "298 K": 23.5, "600 K": 24.6, "1000 K": 24.8}, "isochoric_specific_heat_at_298_K_J_per_g_K": 0.268, "mean_on_site_force_constant_N_per_m": {"Sr": 77, "Rh": 190, "Ge": 164}, "rms_displacement_along_one_axis_at_298_K_Å": {"Sr": 0.086, "Rh": 0.072, "Ge": 0.077}, "rms_displacement_along_one_axis_at_0_K_Å": {"Sr": 0.041, "Rh": 0.035, "Ge": 0.039}, "rms_displacement_by_axis_at_298_K_Å": {"Sr": {"c": 0.087, "perpendicular to c": 0.086}, "Rh": {"c": 0.082, "perpendicular to c": 0.065}, "Ge": {"c": 0.088, "perpendicular to c": 0.071}}}, "ground_state": {"method": "r²SCAN", "program": "dft", "energy_above_hull_meV_per_atom": 0, "magnetic_order": "none"}, "notes_on_the_results": {"notes": ["The zone's boundary is listed only where a wave doubles the cell. The softest mode there has 64% of its kinetic energy on Rh and 36% on Ge, and moves the atoms mostly perpendicular to c. Rh moves furthest."]}, "run_times": {"this_property": ["r²SCAN single point (5 atoms, 1,152 k-points): 16 s on 4 vCPUs (AMD EPYC).", "r²SCAN single point, 35 runs: from 16 s (5 atoms, 1,152 k-points) to 2.6 min (20 atoms, 288 k-points) on 16 vCPUs (AMD EPYC), summing to 41 min.", "phonopy, phonon spectrum and thermal properties from given force constants (5 atoms): 2 s on 4 vCPUs (Intel Xeon).", "phonopy, phonon density of states from given force constants (5 atoms): 2 s on 4 vCPUs (Intel Xeon).", "phonopy, phonon dispersion from given force constants (5 atoms): 2 s on 4 vCPUs (Intel Xeon).", "Together these used 11 vCPU-hours."]}}